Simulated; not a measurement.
{"formula": "HgRh2Se4", "space_group": "Fd-3m", "property": "point defect", "of": {"defect": "Br on Se's site"}, "method": {"name": "r²SCAN supercell at one k-point, searched from several starting structures in PBEsol, corrected for its size, and set against HSE06's band edges", "program": "VASP 6.6.1, with our DFT code for the band edges and the permittivity, and pydefect 0.10.1 for the correction"}, "notes": ["Br₂ is taken as no richer than at 1000 K and 1 bar, and all else is at 0 K.", "Only the nearest neighbours are listed, so longer bonds may be left out."], "caution": "Some of these results are doubtful; see the notes after them.", "structure": {"origin_choice": 2, "cell": {"a": 10.717}, "sites": [["Hg", "8a", 0.125, 0.125, 0.125], ["Rh", "16d", 0.5, 0.5, 0.5], ["Se", "32e", 0.268, 0.268, 0.268]], "relaxed_in": "r²SCAN", "starting_structure": "a calculated one, made by putting other elements into a structure from the Materials Project or the Crystallography Open Database and relaxing it with the learned potential PET-OMat"}, "values": {"host_band_gap_eV": 0.95, "stable_charges": [1, 0], "further_charges_may_be_stable": true, "transition_levels": [{"charges": "+1/0", "above_valence_band_eV": 0.94, "below_conduction_band_eV": 0.01, "kind": "shallow donor"}], "formation_energy_with_fermi_level_at_valence_band_top_eV": {"+1": 0.15, "0": 1.09}, "formation_energy_with_fermi_level_in_mid_gap_eV": 0.63, "growth_for_these_energies": {"favours_the_defect": "most", "chemical_potentials_from_elements_at_0_K_eV": {"Br": -1.08, "Se": -0.63}, "in_equilibrium_with": ["Br₂ gas at 1000 K and 1 bar", "elemental Hg", "solid HgRh₄Se₈ (structure by analogy)", "solid RhHg₄ from OQMD"]}}, "ground_state": {"method": "r²SCAN", "program": "our DFT code", "energy_above_hull_meV_per_atom": 2, "magnetic_order": "none"}, "notes_on_the_results": {"notes": ["Charges from +1 to −1 were calculated, in a supercell of 56 atoms whose images lie 10.7 Å apart. There, at one mean-value k-point, away from Γ, VASP relaxed ten defect structures with PBEsol, and then, with r²SCAN, the best at each charge that the defect held. A relaxation stops, often at its first step in the second functional, once it is predicted to gain under 4 meV more in the first or 8 meV in the second, and that gain is counted. One that runs out of steps may have up to 50 meV left. The size correction (after Kumagai and Oba) uses a static permittivity of 19.0, from our DFT code's perturbation theory with r²SCAN. That functional gives this crystal a direct gap of only 0.50 eV, so the permittivity is a rough one, from a coarse k-mesh that avoids the points of high symmetry.", "Aligned by the mean electrostatic potential, HSE06's valence-band top lies 0.28 eV below r²SCAN's, and its conduction-band bottom 0.26 eV above r²SCAN's, whose gap is 0.40 eV with the supercell's settings. These values leave out spin–orbit coupling, which narrows the ground state's gap by 0.09 eV. Unless it is said below, a deep level stays put while those edges move, so its depth changes by that edge's shift.", "The level (+1/0) is shallow: no deeper state of its electron was found by a search that began in PBEsol, and a hydrogen-like model with a calculated band mass of 0.3 free-electron masses binds it by roughly 0.011 eV.", "At a charge of +1, it has 3 Rh at 2.60 Å and 1 Hg at 2.96 Å, where Se had 3 Rh at 2.50 Å and 1 Hg at 2.65 Å.", "These energies put the crystal 2 meV per atom above its competing phases of other formulas, which is within the functional's error, so it is taken as level with them, which narrows the chemical potentials' range or fixes them.", "This method can miss carriers that trap themselves on low-spin Co in its oxides, so it may miss one on Rh here, and a shallow level may in truth be deep. At a charge of −1 the extra electrons spread widely from each of the search's usual starting structures that settled in PBEsol, whose conduction band lies too low. So four distorted starting structures were relaxed again at a k-point where that band lies 0.13 eV higher. None gave a settled structure with those electrons localised in the gap. A DX centre isn't ruled out.", "The remaining notes are on the crystal's structure and ground state.", "In r²SCAN, a gap as narrow as this crystal's is often half the real one, or less."], "on_the_method": {"known_error": "Twenty donors' levels were 0.15 eV from measured ones on average, but the seven deeper than 0.1 eV were 0.4 off and the worst 1.4; formation energies were 0.5 eV off for Schottky and Frenkel pairs, nearly all in halides, and a like calculation of neutral oxygen vacancies was 0.8 eV off."}}, "run_times": {"this_property": ["Our DFT code, r²SCAN single point (14 atoms, 3×3×3 k-mesh): 9 s on 4 vCPUs (Intel Xeon).", "Our DFT code, HSE06 single point with band energies (14 atoms, 4×4×4 k-mesh, bands at 2 k-points): 2.0 min on 16 vCPUs (Intel Xeon).", "Our DFT code, HSE06 single point (14 atoms, 4×4×4 k-mesh): 22 s on 16 vCPUs (AMD EPYC).", "Our DFT code, r²SCAN single point with band energies (14 atoms, 4×4×4 k-mesh, bands at 4 k-points): 17 s on 4 vCPUs (Intel Xeon).", "Our DFT code, r²SCAN DFPT permittivity and Born charges with their ground state (14 atoms, 3×3×3 k-mesh): 8.6 min on 4 vCPUs (Intel Xeon).", "Our DFT code, r²SCAN DFPT Γ-point phonons with their ground state (14 atoms, 3×3×3 k-mesh): 14 min on 16 vCPUs (Intel Xeon).", "pydefect, finite-size charge corrections, 9 runs: 2 to 3 s each on 4 vCPUs (Intel Xeon), summing to 19 s.", "Its runs, timed or not, include those on the perfect crystal, and any on an element, but not those behind its hull of competing phases."]}}